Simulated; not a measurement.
{"formula": "Ba2(TeO2)(TeO3)", "space_group": "Pm", "property": "Bader charges", "method": {"name": "r²SCAN, with Bader's analysis of the density", "program": "our DFT code", "known_error": "In our tests on over 100 crystals, our DFT code's and VASP's mean charges of an element differed by 0.01 e in the median, and by about 0.3 e at most, in perchlorates, where our DFT code's match a calculation with all the electrons."}, "notes": ["Sites are numbered by element in the order of the structure's list, and are given only where an element's atoms differ by 0.05 e or more.", "A Bader charge is not an oxidation state: in a salt it's usually smaller, and in an alloy it also counts how the atoms share the space.", "Our own script averages the atoms' charges, and gives any maximum of the density on a bond between two like atoms of a non-metal or metalloid to those atoms.", "The values leave out spin–orbit coupling."], "structure": {"cell": {"a": 4.557, "b": 5.973, "c": 7.169, "beta": 107.08}, "sites": [["Ba", "1a", 0, 0, 0], ["Ba", "1b", 0.3273, 0.5, 0.6427], ["Te", "1a", 0.7165, 0, 0.4633], ["Te", "1b", 0.604, 0.5, 0.1764], ["O", "1a", 0.2917, 0, 0.4289], ["O", "2c", 0.4915, 0.2592, 0.9894], ["O", "2c", 0.8311, 0.2358, 0.642]], "relaxed_in": "r²SCAN", "starting_structure": "a calculated one from the Alexandria database"}, "values": {"mean_charges_e": {"Ba": 1.64, "Te": 1.57, "O": -1.28}, "charges_of_unlike_sites_e": {"Te1": 2.22, "Te2": 0.92}, "mean_basin_volumes_Å3": {"Ba": 25.4, "Te": 25.8, "O": 16.8}}, "ground_state": {"method": "r²SCAN", "program": "our DFT code", "energy_above_hull_meV_per_atom": 83, "magnetic_order": "none"}, "notes_on_the_results": {"notes": ["The remaining notes are on the crystal's structure and ground state.", "The crystal's relaxation began in space group P1 with 9 atoms in the primitive cell, and ended within 0.03 Å of the higher symmetry of space group Pm.", "At its size, the gap in r²SCAN is typically 20 to 40% too narrow, by our tests, and can be under half the real one."]}, "run_times": {"this_property": ["Our DFT code, r²SCAN single point with Bader charges (9 atoms, 224 k-points): 14 s on 16 vCPUs (AMD EPYC)."]}}